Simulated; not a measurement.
{"formula": "Mo3Pt", "space_group": "Pm-3n", "property": "surface energy and work function", "of": {"face": "(1 0 0)", "termination": "half a plane of Mo, with Mo2Pt at 1.25 Å beneath it as cut"}, "method": {"name": "r²SCAN on a slab", "program": "dft", "known_error": "In our r²SCAN tests, work functions were 0.2 eV too low on average and up to 0.7 (37 faces of 16 crystals), and five elements' mean surface energies within 21% of measurement; compounds' are untested."}, "notes": ["The surface stress is rough: in our test on one face of a metal, it went from 0.8 to 1.9 N/m with the mesh and the thickness.", "The cut leaves half of one plane on each side, and a face that ends in a whole plane can have very different values.", "The cut breaks 36.2 Mo–Mo (2.49 to 3.05 Å) and 24.1 Mo–Pt (2.79 Å) bonds per nm², for the two new faces together.", "The slab is bare and stoichiometric. A learned potential (PET-OMat) chose its cut and starting positions, from which r²SCAN relaxed it. A reconstruction may have been missed, and no other thickness was tried.", "The values leave out spin–orbit coupling."], "caution": "The crystal's structure or ground state is in some doubt; see the notes after the results.", "values": {"surface_energy_J_per_m2": 2.92, "work_function_eV": 4.46, "tensile_surface_stress_averaged_over_directions_N_per_m": 2.6, "outer_atoms_move_out_from_slab_middle_A": {"Mo": -0.2}}, "structure": {"cell": {"a": 4.985}, "sites": [["Mo", "6c", 0.25, 0, 0.5], ["Pt", "2a", 0, 0, 0]], "relaxed_in": "r²SCAN", "starting_structure": "a calculated one from the Materials Project", "slab": {"atoms": 48, "thickness_A": 15.0, "surface_cell": {"a": 7.05, "b": 7.05, "gamma": 90.0}}}, "ground_state": {"method": "r²SCAN", "program": "dft", "energy_above_hull_meV_per_atom": 70, "magnetic_order": "none"}, "notes_on_the_results": {"notes": ["Another cut of this face gives 2.89 J/m², as the mean of its two sides.", "The remaining notes are on the crystal's structure and ground state.", "Learned potentials relaxed some other structures of this formula and put them higher, and DFT didn't calculate them, so one may still be lower."]}, "run_times": {"this_property": ["The learned potential PET-OMat, first guess at the structure, which DFT may not use (8 atoms): 12 s on 4 vCPUs (Intel Xeon).", "The learned potential PET-OMat, screening and relaxations of candidate slabs, 3 runs (at most 112 atoms): from 45 s (1 face) to 2.2 min (8 faces) on 16 vCPUs (Intel Xeon), summing to 3.7 min.", "r²SCAN relaxation in a fixed cell, 7 runs (cell with vacuum): from 2.7 min (32 atoms, 36 k-points, 7 steps) to 31 min (64 atoms, 18 k-points, 9 steps) on 16 vCPUs, summing to 73 min.", "r²SCAN single point, 10 runs: from 28 s (16 atoms, 832 k-points) to 8.3 min (64 atoms, 40 k-points, cell with vacuum) on 16 vCPUs (AMD EPYC), summing to 23 min.", "r²SCAN single point, 3 runs (8 atoms): from 14 s (1,573 k-points) to 47 s (1,672 k-points) on 4 vCPUs (AMD EPYC), summing to 1.7 min.", "Together these used 26 vCPU-hours.", "These runs were for 7 cuts of its faces together."]}}